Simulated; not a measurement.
{"formula": "TaSe3", "space_group": "P2_1/m", "property": "lattice thermal conductivity", "of": {"temperature_K": 300}, "method": {"name": "the phonons' Boltzmann equation with three-phonon, four-phonon and isotope scattering but none by electrons, and wave-like tunnelling between branches, on forces from r²SCAN+rVV10", "program": "The DFT code, phono3py 4.13 and FourPhonon 1.3, with our own scripts for the force constants", "known_error": "In our test on six metals, against the lattice's part in published calculations that have the electrons' scattering, three came within 15% and three were about 2 to 4 times too high, and four carbides and nitrides that we checked for their high values were 4 to 9 times too high."}, "notes": ["The conductivity is a mean over directions, for the perfect lattice as it is at 0 K, whether or not that survives to this temperature.", "The force constants were fitted to the forces in 70 randomly displaced supercells, without the long-range forces of Born charges, which need a gap.", "Across weak bonds the value is the least sure: in three layered crystals, other random supercells moved it by 11 to 24%, and the ratio of the best direction to the worst by up to 37%.", "The strongest bonds set the cubic forces' share, which says little of a loosely held atom.", "The carriers' medians are weighted by the heat that each mode carries, and that of the free path needn't be the product of the other two. These medians follow whichever modes still carry the heat, so more scattering can raise them.", "The carriers' speed along a direction is only its part that way, and the figures that name no direction are of the mean.", "Branches are counted from the lowest at each wavevector.", "The phonons' mesh has 255 wavevectors, and a listed mode's share of the heat is that of all its equivalent wavevectors together. The modes nearest Γ also stand for the longer waves that the mesh misses, so their shares, and those of the lowest frequencies, depend on the mesh.", "Tunnelling between branches is in the conductivity, and is left out of the shares of the heat and of the medians.", "An element's sites are numbered in the order in which the structure lists them.", "The heat capacity and the diffusivity too are the vibrations' alone.", "The supercells' electrons are smeared by 0.2 eV, which weakens any anomaly that comes from the Fermi surface.", "Wavevectors q are in the reciprocal axes of the conventional cell.", "The values leave out spin–orbit coupling."], "structure": {"cell": {"a": 10.074, "b": 3.488, "c": 15.569, "beta": 108.06}, "sites": [["Ta", "2e", 0.0341, 0.25, 0.3823], ["Ta", "2e", 0.3346, 0.25, 0.0396], ["Ta", "2e", 0.3894, 0.25, 0.7056], ["Se", "2e", 0.123, 0.25, 0.5667], ["Se", "2e", 0.4068, 0.25, 0.2244], ["Se", "2e", 0.4623, 0.25, 0.9067], ["Se", "2e", 0.5811, 0.25, 0.4136], ["Se", "2e", 0.7567, 0.25, 0.5852], ["Se", "2e", 0.7762, 0.25, 0.2525], ["Se", "2e", 0.8249, 0.25, 0.0753], ["Se", "2e", 0.8386, 0.25, 0.9249], ["Se", "2e", 0.938, 0.25, 0.7373]], "relaxed_in": "r²SCAN+rVV10", "starting_structure": "a calculated one from the Materials Project"}, "values": {"conductivity_W_per_m_K": 4.0, "conductivity_by_axis_W_per_m_K": {"a": 1.1, "b": 8.5, "c": 2.0}, "principal_conductivities_W_per_m_K": [0.88, 2.7, 8.5], "isotopically_pure_conductivity_W_per_m_K": 4.1, "conductivity_in_100_nm_grains_W_per_m_K": 2.4, "conductivity_by_axis_within_one_100_nm_grain_W_per_m_K": {"a": 0.47, "b": 5.7, "c": 0.91}, "frequency_below_which_heat_is_carried_in_100_nm_grains_cm-1": {"50%": 54, "90%": 158}, "percent_of_heat_by_the_lowest_three_branches_in_100_nm_grains": 45, "lattice_thermal_diffusivity_mm2_per_s": 2.2, "isochoric_heat_capacity_MJ_per_m3_K": 1.81, "heat_carriers": {"median_free_path_nm": 61, "median_speed_km_per_s": 1.8, "median_lifetime_ps": 33, "percent_of_heat_capacity_that_carries_half_the_heat": 0.85}, "heat_carriers_along_the_best_direction": {"median_speed_km_per_s": 1.6, "median_lifetime_ps": 19, "percent_of_heat_capacity_that_carries_half_the_heat": 1.2}, "heat_carriers_along_the_worst_direction": {"median_speed_km_per_s": 1.1, "median_lifetime_ps": 83, "percent_of_heat_capacity_that_carries_half_the_heat": 0.08}, "frequency_below_which_heat_is_carried_cm-1": {"50%": 31, "90%": 107}, "percent_of_heat_by_frequency_cm-1": {"0 to 20": 23, "20 to 40": 34, "40 to 60": 15, "60 to 80": 11, "80 to 100": 6, "100 to 120": 3, "120 to 140": 1, "140 to 160": 2, "160 to 180": 2, "over 180": 3}, "percent_of_heat_by_branch": {"1": 22, "2": 23, "3": 18, "4": 4, "5": 7, "6": 3, "7 to 72": 24}, "modes_that_carry_the_most_heat": [{"branch": 3, "at": "q = (1/5, 1/17, −1/3)", "equivalent_wavevectors": 4, "frequency_cm-1": 28, "speed_km_per_s": 3.4, "lifetime_ps": 64, "percent_of_heat": 3.9}, {"branch": 3, "at": "q = (0, 1/17, 0)", "equivalent_wavevectors": 2, "frequency_cm-1": 25, "speed_km_per_s": 4.2, "lifetime_ps": 88, "percent_of_heat": 3.7}, {"branch": 2, "at": "q = (0, 0, 1/3)", "equivalent_wavevectors": 2, "frequency_cm-1": 16, "speed_km_per_s": 2.2, "lifetime_ps": 160, "percent_of_heat": 2.6}, {"branch": 2, "at": "q = (0, 1/17, 0)", "equivalent_wavevectors": 2, "frequency_cm-1": 13, "speed_km_per_s": 2.4, "lifetime_ps": 190, "percent_of_heat": 2.6}, {"branch": 2, "at": "q = (1/5, 0, 0)", "equivalent_wavevectors": 2, "frequency_cm-1": 13, "speed_km_per_s": 2.1, "lifetime_ps": 170, "percent_of_heat": 2.3}, {"branch": 3, "at": "q = (1/5, 1/17, 0)", "equivalent_wavevectors": 4, "frequency_cm-1": 30, "speed_km_per_s": 3.0, "lifetime_ps": 49, "percent_of_heat": 2.2}, {"branch": 1, "at": "q = (0, 1/17, 0)", "equivalent_wavevectors": 2, "frequency_cm-1": 9, "speed_km_per_s": 1.9, "lifetime_ps": 210, "percent_of_heat": 1.8}, {"branch": 1, "at": "q = (0, 1/17, 1/3)", "equivalent_wavevectors": 4, "frequency_cm-1": 16, "speed_km_per_s": 1.8, "lifetime_ps": 100, "percent_of_heat": 1.8}], "heat_capacity_weighted_anharmonic_linewidth_percent_of_frequency": 1.0, "cubic_forces_at_classical_thermal_displacements_percent_of_harmonic": 14, "four_phonon_percent_of_heat_carrying_phonons_scattering": 4, "tunnelling_percent_of_conductivity": 3}, "ground_state": {"method": "r²SCAN+rVV10", "program": "dft", "energy_above_hull_meV_per_atom": 11, "magnetic_order": "none"}, "notes_on_the_results": {"notes": ["The direction of the lowest principal value lies 20° from a.", "In r²SCAN+rVV10 the crystal has no gap, or one of under 0.1 eV. Heat that electrons carry, which is most of a good metal's, is left out, and so is their scattering of phonons. In our test, InAs, InSb and black phosphorus, whose calculated gaps are under 0.1 eV, came within 13% of their measured conductivities. Cu, TiC and θ-TaN came within 15% of the lattice's part in published calculations that have that scattering, but W was 4 times as high. Al was about 2 to 3.5 times as high as published even without it. TiN, HfN, TaC and NbC, which were checked for their high values, were 4 to 9 times as high as published lattice parts.", "The conductivity would be 4% higher without four-phonon scattering, and 1% lower in the relaxation-time approximation.", "Our own correction for the longest sound waves, which phono3py's mesh samples poorly, gives 14% of the conductivity.", "The grains' walls are taken to scatter every phonon. The conductivity in grains includes 0.14 W/(m K) of tunnelling, which was calculated again with the walls' scattering added to the modes' widths. The values by axis within one grain include tunnelling.", "Tunnelling isn't calculated again for the mean values without four-phonon scattering and with one isotope of each element, but is held at 0.13 W/(m K).", "By the fitted force constants, the lowest optical mode at Γ is 37 cm⁻¹, with 56% of its kinetic energy on Se (13% on Se5 and 12% on Se6) and 44% on Ta (31% on Ta3 and 13% on Ta1); and the lowest mode of the waves that double the cell, at q = (1/2, 0, 1/2), is 15 cm⁻¹, moving the atoms mostly along b, with 57% of its kinetic energy on Se and 43% on Ta (16% on Ta1 and 14% on Ta3). Under 40 cm⁻¹ the fit can be off by tens of cm⁻¹, and can hide a weak instability. A mode can be low because its atoms are heavy, so these shares needn't show which atom is held most loosely.", "A separate calculation of its harmonic spectrum, by frozen waves, found no imaginary mode at its own wavevectors.", "The remaining notes are on the crystal's structure and ground state.", "The crystal lies 11 meV per atom above another structure of this formula, one from the Materials Project in space group P2_1/m too but with its atoms arranged differently."]}, "run_times": {"this_property": ["Drawing of randomly displaced supercells: 2 s on 4 vCPUs (AMD EPYC).", "r²SCAN+rVV10 single point, 74 runs: from 54 s (72 atoms, 14 k-points) to 3.8 min (120 atoms, 24 k-points) on 16 vCPUs (AMD EPYC), summing to 2.4 h.", "phono3py and FourPhonon, phonon Boltzmann transport with three-phonon scattering and randomly sampled four-phonon processes, after a fit of force constants to given forces (24 atoms, 255 three-phonon q-points): 8.4 min on 16 vCPUs (AMD EPYC).", "Together these used 41 vCPU-hours."]}}